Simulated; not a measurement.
{"formula": "La2Au3Zn4Sn", "space_group": "P-4m2", "property": "Bader charges", "method": {"name": "r²SCAN, with Bader's analysis of the density", "program": "our DFT code", "known_error": "In our tests on over 100 crystals, our DFT code's and VASP's mean charges of an element differed by 0.01 e in the median, and by about 0.3 e at most, in perchlorates, where our DFT code's match a calculation with all the electrons."}, "notes": ["Sites are numbered by element in the order of the structure's list, and are given only where an element's atoms differ by 0.05 e or more.", "A Bader charge is not an oxidation state: in a salt it's usually smaller, and in an alloy it also counts how the atoms share the space.", "Our own script averages the atoms' charges, and gives any maximum of the density on a bond between two like atoms of a non-metal or metalloid to those atoms.", "Electrons between the atoms, as in an electride, count as an atom's unless the density has a maximum there.", "The values leave out spin–orbit coupling."], "structure": {"cell": {"a": 4.397, "c": 10.928}, "sites": [["La", "2g", 0, 0.5, 0.2572], ["Au", "1a", 0, 0, 0], ["Au", "2g", 0, 0.5, 0.628], ["Zn", "1c", 0.5, 0.5, 0.5], ["Zn", "1d", 0, 0, 0.5], ["Zn", "2g", 0, 0.5, 0.8586], ["Sn", "1b", 0.5, 0.5, 0]], "relaxed_in": "r²SCAN", "starting_structure": "a calculated one from the Alexandria database"}, "values": {"mean_charges_e": {"La": 1.63, "Au": -1.19, "Zn": 0.12, "Sn": -0.16}, "charges_of_unlike_sites_e": {"Au1": -1.04, "Au2": -1.27, "Zn1": 0.22, "Zn2": 0.21, "Zn3": 0.02}, "mean_basin_volumes_Å3": {"La": 23.0, "Au": 26.4, "Zn": 15.5, "Sn": 24.1}}, "ground_state": {"method": "r²SCAN", "program": "our DFT code", "energy_above_hull_meV_per_atom": 38, "magnetic_order": "none"}, "run_times": {"this_property": ["Our DFT code, r²SCAN single point with Bader charges (10 atoms, 384 k-points): 43 s on 4 vCPUs (AMD EPYC)."]}}